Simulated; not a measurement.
{"formula": "LiPaCS", "space_group": "R-3m", "property": "Bader charges", "method": {"name": "r²SCAN, with Bader's analysis of the density", "program": "our DFT code", "known_error": "In our tests on over 100 crystals, our DFT code's and VASP's mean charges of an element differed by 0.01 e in the median, and by about 0.3 e at most, in perchlorates, where our DFT code's match a calculation with all the electrons."}, "notes": ["A Bader charge is not an oxidation state: in a salt it's usually smaller, and in an alloy it also counts how the atoms share the space.", "Our own script averages the atoms' charges, and gives any maximum of the density on a bond between two like atoms of a non-metal or metalloid to those atoms.", "The values leave out spin–orbit coupling.", "The remaining notes are on the crystal's structure and ground state.", "Few compounds of Pa have been made, so a missing competing phase is likelier than usual."], "structure": {"cell": {"a": 3.943, "c": 30.021}, "sites": [["Li", "6c", 0, 0, 0.1957], ["Pa", "6c", 0, 0, 0.381], ["C", "6c", 0, 0, 0.3035], ["S", "6c", 0, 0, 0.1124]], "relaxed_in": "r²SCAN", "starting_structure": "a calculated one from the Alexandria database"}, "values": {"mean_charges_e": {"Li": 0.88, "Pa": 2.24, "C": -1.64, "S": -1.47}, "mean_basin_volumes_Å3": {"Li": 3.4, "Pa": 18.5, "C": 14.7, "S": 30.8}}, "ground_state": {"method": "r²SCAN", "program": "our DFT code", "energy_above_hull_meV_per_atom": 4, "magnetic_order": "none"}, "notes_on_the_results": {"notes": ["The remaining notes are on the crystal's structure and ground state.", "At its size, the gap in r²SCAN is typically 20 to 40% too narrow, by our tests, and can be under half the real one."]}, "run_times": {"this_property": ["Our DFT code, r²SCAN single point with Bader charges (8 atoms, 392 k-points): 22 s on 4 vCPUs (Intel Xeon)."]}}